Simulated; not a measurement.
{"formula": "Sr6Si2O", "space_group": "P2_1/c", "property": "refractive index and optical absorption", "method": {"name": "r²SCAN by independent particles, moved to HSE06's gap, without excitons, local fields, phonons or spin–orbit coupling", "program": "dft", "known_error": "In our tests on 54 crystals with direct gaps over 1.2 eV, it missed the refractive index measured below the gap by 3% on average, while Abbe numbers were about a quarter too high, and absorption near the edge was often only half the measured."}, "notes": ["Coordinates of k are in the reciprocal axes of the conventional cell."], "caution": "The crystal's structure or ground state is in some doubt; see the notes after the results.", "structure": {"cell": {"a": 7.205, "b": 7.627, "c": 12.574, "beta": 124.84}, "sites": [["Sr", "4e", 0.1511, 0.0254, 0.2421], ["Sr", "4e", 0.2358, 0.7052, 0.0486], ["Sr", "4e", 0.3409, 0.1868, 0.0482], ["Si", "4e", 0.2692, 0.0672, 0.7503], ["O", "2a", 0, 0, 0]], "relaxed_in": "r²SCAN", "starting_structure": "a calculated one from the Alexandria database"}, "values": {"refractive_index_at_long_wavelengths": 3.55, "electronic_permittivity": 12.6, "refractive_index_at_589_nm": 4.24, "refractive_index_at_589_nm_by_polarisation": {"nearly perpendicular to the ab plane": 4.13, "along b": 4.38, "at 7° from a": 4.22}, "birefringence_at_long_wavelengths": 0.262, "birefringence_at_589_nm": 0.248, "abbe_number": null, "onset_of_direct_absorption_at_1_per_μm_eV": 0.81, "onset_above_band_gap_eV": 0.23, "onset_of_direct_absorption_at_10_per_μm_eV": 1.1, "direct_absorption_at_589_nm_per_μm": 47, "efficiency_of_an_ideal_solar_cell_0.5_μm_thick_by_direct_absorption_percent": 15.9}, "ground_state": {"method": "r²SCAN", "program": "dft", "energy_above_hull_meV_per_atom": 72, "magnetic_order": "none", "kind_of_order_is_decided_in_this_method": false}, "notes_on_the_results": {"notes": ["Every transition is moved up by 0.22 eV, which makes the least direct gap 0.66 eV, as in HSE06. The band gap in HSE06 is 0.58 eV, and without phonons nothing is absorbed between the two.", "The transition across r²SCAN's least direct gap, at the zone-boundary point k = (0.5, 0, 0), is weak: its Kane energy 2|p|²/m is 0.07 eV, as a mean over polarisations. The first transition at that point whose mean Kane energy is 1 eV or more lies 1.36 eV higher.", "Some polarisation reaches 1 per μm at 0.78 eV, and at 0.91 eV all of them do, a spread of 0.14 eV. The first polarisation lies along b and the last at 46° from a, 90° apart.", "Up to 8 eV, the mean ε₂, smoothed, has peaks of 8.2 at 1.2 eV and 19 at 2.2 eV.", "Light of 589 nm lies above the direct gap, so the index there is the real part of a complex one, which we haven't tested and which can change fast with the wavelength. The mean index doesn't rise from 656 nm to 486, where it is 4.18 and 2.81, so it has no Abbe number.", "Sunlight (AM1.5G) offers 63.3 mA/cm² above the band gap of 0.58 eV, of which a film 500 nm thick on a mirror, with no reflection at its front, absorbs 56.0 by direct transitions. With only the radiative loss of a perfect absorber with that gap, a film's efficiency would be 15.9%.", "The onsets share the error of HSE06's gap. In our tests on 27 semiconductors to which it gave under 1 eV, HSE06 missed the measured gap by 0.2 eV on average.", "The remaining notes are on the crystal's structure and ground state.", "A rougher run with a net moment of 2 μB held in the primitive cell lay 6.3 meV per atom lower, so a state with moments probably lies lower.", "In r²SCAN, a gap as narrow as this crystal's is often half the real one, or less."]}, "run_times": {"this_property": ["HSE06 single point with band energies (18 atoms, 36 k-points, bands at 9 k-points): 41 s on 32 vCPUs (AMD EPYC).", "r²SCAN single point with independent-particle optics, 2 runs (18 atoms, 60 k-points): 24 s (1 k-point for the optics, 84 empty bands) and 12 min (159 empty bands) on 16 vCPUs (AMD EPYC).", "Together these used 3.7 vCPU-hours."]}}